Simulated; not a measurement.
{"formula": "SrNiSb", "space_group": "P6_3/mmc", "property": "optical response and colour of a metal", "method": {"name": "r²SCAN+rVV10", "program": "dft", "known_error": "In our tests on 21 metals, its reflectance near 633 nm missed the measured one by 4 percentage points in the median, but by 19 to 28 in copper, TiN and AuAl₂, and in an earlier test by 38 in VN."}, "notes": ["The spectrum is that of independent particles, without local fields or spin–orbit coupling. The free electrons' damping isn't calculated, but taken as 0.1 eV. The transitions between bands are smeared by 0.1 eV, and their lifetimes, which would smooth peaks and dips, are left out.", "A reflectance is a flat surface's at normal incidence, and the colour is that of its mirror reflection in daylight. They and ε are means over polarisations. The film is free-standing and has that mean ε, and the sunlight is AM1.5G. The sphere is far smaller than the wavelength, and a value for a range is a mean over photon energy. The dip is the lowest clear local minimum from 390 to 750 nm, and its place is only rough.", "These are the figures of the magnetic order that is given, and can change much with that order. The plasma energy and colour can be far off if the moments are false.", "The lowest plasmon is taken as the first energy at which ε₁ rises through zero with an ε₂ under 2, or under 5 if that zero is sharp. The strongest peak of energy loss can lie far higher. Over 8 eV ε₁ often grazes zero, so the plasmon can be many eV wide, and another zero could have counted. Its energy hasn't been tested against measurement."], "caution": "The crystal's structure or ground state is in some doubt; see the notes after the results.", "values": {"unscreened_plasma_energy_of_free_electrons_eV": 3.99, "least_unscreened_plasma_energy_over_polarisations_eV": 1.26, "polarisation_of_plasmon_and_onset": "across c", "lowest_plasmon_eV": 12.59, "interband_onset_eV": null, "reflectance_percent": {"450 nm": 28, "550 nm": 46, "633 nm": 41, "650 nm": 39}, "permittivity_at_633_nm": {"ε1": 1.8, "ε2": 8.2}, "dip_in_reflectance": {"wavelength_nm": 400, "reflectance_percent": 19}, "interband_ε2": {"0.5 eV": 4.3, "0.75 eV": 29, "1 eV": 11, "1.25 eV": 12, "1.5 eV": 8.7, "2 eV": 8.2, "3 eV": 3.8, "5 eV": 4.5}, "colour_CIELAB": {"L*": 72, "a*": -7, "b*": 20, "C*": 21}, "sunlight_absorbed_by_an_opaque_piece_percent": 52, "daylight_through_a_10_nm_film_percent": 52, "width_of_hyperbolic_range_eV": 0.33, "absorption_of_a_small_sphere_in_water_um2_per_um3": {"400 to 700 nm": 27, "700 to 1350 nm": 8.8}, "mean_interband_ε2_from_800_to_2500_nm": 14}, "structure": {"cell": {"a": 4.322, "c": 9.255}, "sites": [["Sr", "2a", 0, 0, 0], ["Ni", "2c", "1/3", "2/3", 0.25], ["Sb", "2d", "1/3", "2/3", 0.75]], "relaxed_in": "r²SCAN+rVV10", "starting_structure": "a calculated one from the Alexandria database"}, "ground_state": {"method": "r²SCAN+rVV10", "program": "dft", "energy_above_hull_meV_per_atom": 71, "magnetic_order": "ferromagnetic", "kind_of_order_is_decided_in_this_method": false}, "notes_on_the_results": {"notes": ["The free electrons' plasma energy is 3.99 eV (4.8 across c and 1.3 along c). The plasmon is given for light polarised across c, where the crystal conducts best. That polarisation's ε₁ first rises through zero at 2.61 eV, but with an ε₂ of 3.6 that is too damped to count as a plasmon. With such a loss a zero counts only if its width is under a fifth of its energy, and this one's width is 0.96 eV. The lowest zero that is sharp, or has little loss, is the plasmon at 12.59 eV.", "Up to 8 eV, the mean ε₂ of the transitions between bands has local peaks of 29 at 0.8 eV, 8.2 at 2.0 eV, 8.9 at 3.8 eV and 7.4 at 5.9 eV. For light polarised across c, the ε₂ of the transitions between bands is already over 1 at 0.3 eV, the lowest energy that is looked at, so no onset is given. A clear window, in which it stays under 1 just above the plasmon, is looked for only where the plasmon lies under 5 eV.", "At 633 nm, by axis, ε is −1.9 + 9.2i across c and 9.2 + 6.2i along c. Depending on the polarisation, it reflects 46% across c and 31% along c, a contrast of 15 points.", "Between 0.5 and 5 eV, a small sphere of it in water absorbs with its most prominent peak at 2.37 eV, where its cross-section for each volume is 39 μm² per μm³ and ε is −2.3 + 4.3i for the polarisation that absorbs most. By 5 eV that cross-section has risen further, to 47. The sphere's plasmon needs ε₁ near −3.5 and a small ε₂.", "From 0.84 eV to 1.17 eV the crystal is hyperbolic: ε₁ is negative for one polarisation and positive for another, and in both larger in size than ε₂. The loss matters least at 0.96 eV, where ε is −27 + 19i across c and 13 + 2.1i along c. Its lower end is set by the negative ε₁, and just beyond it ε is −35 + 36i across c. Its upper end is set by the negative ε₁, and just beyond it ε is −13 + 13i across c.", "The remaining notes are on the crystal's structure and ground state.", "The magnetic order is undecided, since a rougher run with opposed spins, which are slight within the atomic spheres, ended near or below parallel spins and wasn't followed up. DFT often gives a metal weak moments that the real one lacks, so this one's may not be real."]}, "run_times": {"this_property": ["r²SCAN+rVV10 single point with independent-particle optics (6 atoms, 864 k-points, 106 bands, k·p interpolation between the k-points, spin-polarised): 2.5 min on 4 vCPUs (AMD EPYC)."]}}